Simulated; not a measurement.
{"formula": "Rh4IrAl5", "space_group": "P4/mmm", "property": "orbital make-up of the electronic states", "method": {"name": "r²SCAN, with Löwdin's projections of the states", "program": "our DFT code", "known_error": "In our tests on 61 crystals, our DFT code and VASP agreed within 0.05 eV on a centre and 1 point on a share nine times in ten, but another choice of orbitals often changes a share by 10 to 60% of itself, and typically moves a centre by 0.1 eV, or by 0.3 for an early metal's d and 0.7 for a metal's p."}, "notes": ["Our DFT code projects the states on free atoms' orbitals, made orthogonal by Löwdin's method, and our own script averages over energy, so counts and shares are approximate.", "A shell's centre is the mean energy of the middle 80% of its filled states, over all its element's atoms, and its marks are the means around their 10% and 90% points. Its count includes its share of the bonds, so a formally empty shell has one too.", "Energies are from the Fermi level, and states are counted down to −12 eV, or −17 for Al 3p. A shell may have gaps between its marks, so its centre is a mean and needn't be a level. Weight in a distant band can pull a mark far out, and the centre too.", "Densities of states are of both spins, and are converged to about 5%, except beside narrow peaks and in dips. Those at the Fermi level are averaged over about 0.1 eV, so beside a steep edge they take in its tail.", "The rest of the states lies in shells that aren't named, such as most elements' outer s, or in no orbital, as between the atoms. Most metals' empty p shells aren't projected on, so their neighbours' counts and shares take in part of that weight.", "These states are calculated without spin–orbit coupling, which would split Ir 5d."], "values": {"filled_shells": {"Rh 4d": {"electrons_per_atom": 8.5, "centre_eV": -3.64, "lower_mark_eV": -6.1, "upper_mark_eV": -2.0}, "Ir 5d": {"electrons_per_atom": 8.2, "centre_eV": -4.04, "lower_mark_eV": -6.8, "upper_mark_eV": -2.1}, "Al 3p": {"electrons_per_atom": 2.1, "centre_eV": -5.05, "lower_mark_eV": -8.6, "upper_mark_eV": -1.9}}, "states_at_the_fermi_level_per_eV_per_atom": 0.22, "mean_states_per_eV_per_atom_in_ranges_from_the_fermi_level": {"−1.5 to 0 eV": 0.17, "−0.3 to 0 eV": 0.17, "0 to 0.3 eV": 0.35, "0 to 1.5 eV": 0.42}, "shares_at_the_fermi_level_percent": {"Rh 4d": 56, "Al 3p": 26, "Ir 5d": 10, "the rest": 8}, "states_at_the_fermi_level_per_eV_per_atom_of_its_element": {"Rh 4d": 0.31, "Ir 5d": 0.21, "Al 3p": 0.12}}, "structure": {"cell": {"a": 2.98, "c": 14.914}, "sites": [["Rh", "2g", 0, 0, 0.2007], ["Rh", "2g", 0, 0, 0.4002], ["Ir", "1a", 0, 0, 0], ["Al", "1d", 0.5, 0.5, 0.5], ["Al", "2h", 0.5, 0.5, 0.1015], ["Al", "2h", 0.5, 0.5, 0.3007]], "relaxed_in": "r²SCAN", "starting_structure": "a calculated one from the Open Quantum Materials Database"}, "ground_state": {"method": "r²SCAN", "program": "our DFT code", "energy_above_hull_meV_per_atom": 1, "magnetic_order": "none"}, "notes_on_the_results": {"notes": ["Within 1.5 eV of the Fermi level the density of states, per eV and atom and averaged over about 0.1 eV, is highest (0.67) at +0.35 eV. It stays above half of that from +0.18 to +1.23 eV. Within 1.5 eV of the Fermi level it is lowest (0.13) at −0.50 eV."]}, "run_times": {"this_property": ["Our DFT code, r²SCAN single point with density of states (10 atoms, 432 k-points, 2,420-point k-mesh for the density of states): 12 s on 16 vCPUs (AMD EPYC)."]}}